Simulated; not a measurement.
{"formula": "ScNi2RuC", "space_group": "P4/mmm", "property": "plasma frequency and Fermi velocity", "method": {"name": "r²SCAN", "program": "The DFT code and BoltzTraP2 26.3.1", "known_error": "In our tests on 28 metals, its plasma frequencies missed the measured ones by 13% in the median and were mostly too high, most of all in the magnets Fe and FeSn, at 1.7 and 2.6 times the measured."}, "notes": ["BoltzTraP2 interpolated the bands from 294 irreducible k-points. The sums over the Fermi surface are at 300 K, without spin–orbit coupling. The plasma frequency is Drude's, unscreened. All electrons are taken to have one mean free path λ, which isn't calculated. Correlations that make electrons heavier are left out."], "values": {"plasma_frequency_eV": 3.69, "rms_fermi_velocity_1e5_m_per_s": 3.74, "resistivity_times_mean_free_path_1e-16_ohm_m2": 14.0, "lowest_plasma_frequency_eV": 3.04, "highest_plasma_frequency_eV": 4.73, "resistivity_times_mean_free_path_along_best_axis_1e-16_ohm_m2": 8.43, "resistivity_times_mean_free_path_along_worst_axis_1e-16_ohm_m2": 20.9}, "structure": {"cell": {"a": 3.863, "c": 4.016}, "sites": [["Sc", "1a", 0, 0, 0], ["Ni", "2e", 0, 0.5, 0.5], ["Ru", "1c", 0.5, 0.5, 0], ["C", "1d", 0.5, 0.5, 0.5]], "relaxed_in": "r²SCAN", "starting_structure": "a calculated one from the Alexandria database"}, "ground_state": {"method": "r²SCAN", "program": "dft", "energy_above_hull_meV_per_atom": 26, "magnetic_order": "none"}, "notes_on_the_results": {"notes": ["The plasma frequency is 3.04 eV in the ab plane and 4.73 along c, with a root mean square of 3.69. On their own k-mesh, these sums have 0.45 states per eV and atom at the Fermi level.", "The resistivity times λ is 20.9 × 10⁻¹⁶ Ω m² in the ab plane and 8.43 along c, with a harmonic mean of 14.0."]}, "run_times": {"this_property": ["r²SCAN single point with band energies, 3 runs (5 atoms, 686 k-points): from 8 s (bands at 128 k-points) to 15 s (bands at 320 k-points) on 4 vCPUs (AMD EPYC), summing to 37 s.", "BoltzTraP2, band interpolation and Boltzmann transport, 2 runs (5 atoms, 4 bands): 6 s (128 irreducible k-points) and 6 s (294 irreducible k-points) on 4 vCPUs (AMD EPYC).", "Together these used 3.3 vCPU-minutes."]}}